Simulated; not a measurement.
{"formula": "ScTi5N6", "space_group": "C2/m", "property": "relaxed structure and formation energy", "method": {"name": "r²SCAN", "program": "dft", "known_error": "On compounds other than oxides and halides in our tests, it missed measured formation enthalpies by 0.06 eV per atom and volumes by 1.6% on average. Its competing phases and elements may have used one too. Put on one zero, their energies agreed within 0.13 meV per atom in nine of ten, but about one magnetic run in fifty ended in another state."}, "notes": ["A learned potential took the relaxation's first steps, and DFT finished it. No distortion of lower symmetry was looked for, except any that an order of spins or orbitals brings, so the crystal may be unstable against one.", "The hull is built from a list of measured and predicted phases of these elements, in the same method. Most of those were relaxed by a learned potential and then loosely by DFT, which in a few left the potential's cell as it was.", "In our tests the cohesive energies of 22 transition metals missed by 0.4 eV per atom on average, and a compound carries its elements' errors in proportion.", "The states at the Fermi level are averaged over about 0.1 eV.", "A label such as Ti1 counts that element's sites, in the structure's order.", "The formation energy is relative to hcp Sc (ferromagnetic in r²SCAN, unlike the real metal; the moments lower it by about 40 meV per atom), ω-Ti (lower in r²SCAN than its usual form) and N₂ molecules.", "Our list of phases has no other structure of this formula, so none was compared."], "structure": {"cell": {"a": 5.23, "b": 9.058, "c": 5.234, "beta": 109.49}, "sites": [["Sc", "2a", 0, 0, 0], ["Ti", "2d", 0, 0.5, 0.5], ["Ti", "4g", 0, 0.3334, 0], ["Ti", "4h", 0, 0.1661, 0.5], ["N", "4i", 0.2544, 0, 0.7481], ["N", "8j", 0.2459, 0.3308, 0.7445]], "relaxed_in": "r²SCAN", "before_relaxation": {"source": "a calculated one from the Alexandria database", "space_group": "C2/m", "cell": {"a": 5.254, "b": 9.097, "c": 5.258, "beta": 109.43}, "sites": [["Sc", "2a", 0, 0, 0], ["Ti", "2d", 0, 0.5, 0.5], ["Ti", "4g", 0, 0.3332, 0], ["Ti", "4h", 0, 0.1666, 0.5], ["N", "4i", 0.2548, 0, 0.7479], ["N", "8j", 0.2459, 0.3307, 0.7447]]}}, "values": {"formation_energy_eV_per_atom": -1.975, "energy_above_hull_meV_per_atom": 9, "cohesive_energy_eV_per_atom": 6.66, "band_gap_eV": 0.0, "states_at_fermi_level_per_eV_per_atom": 0.36, "unenhanced_sommerfeld_coefficient_mJ_per_K2_per_mol_of_atoms": 0.85, "density_g_per_cm3": 5.23, "volume_Å3_per_atom": 9.74, "magnetic_order": "none", "dimensions_of_bonding": 3, "is_polar": false, "nearest_neighbours_Å": {"Ti–N": 2.1, "Sc–N": 2.16}, "neighbours": {"Sc": "6 N (2 at 2.16 and 4 at 2.17 Å) and 12 Ti at 3.02 Å [ScN₆ octahedron]", "Ti1": "6 N (2 at 2.11 and 4 at 2.13 Å), 10 Ti at 3.02 Å and 2 Sc at 3.02 Å [TiN₆ octahedron]", "Ti2": "6 N (2 at 2.13 and 4 at 2.14 Å), 9 Ti at 3.02 Å and 3 Sc at 3.02 Å [TiN₆ octahedron]", "Ti3": "6 N (2 at 2.10, 2 at 2.13 and 2 at 2.14 Å), 10 Ti (1 at 3.01 and 9 at 3.02 Å) and 2 Sc at 3.02 Å [TiN₆ octahedron]", "N1": "5 Ti (1 at 2.11, 2 at 2.13 and 2 at 2.14 Å) and 1 Sc at 2.16 Å", "N2": "5 Ti (1 at 2.10, 2 at 2.13 and 2 at 2.14 Å) and 1 Sc at 2.17 Å"}, "lowest_mixture_of_other_formulas": [{"formula": "TiN", "space_group": "Fm-3m", "share_of_atoms": 0.667, "formation_energy_eV_per_atom": -1.943, "structure_is_from": "the Materials Project"}, {"formula": "ScTiN2", "space_group": "R-3m", "share_of_atoms": 0.333, "formation_energy_eV_per_atom": -2.065, "structure_is_from": "Alexandria"}], "energy_above_that_mixture_meV_per_atom": 9}, "notes_on_the_results": {"notes": ["The relaxed crystal is itself among the listed phases, one from Alexandria.", "No lower state came from starting with parallel or opposed spins."]}, "run_times": {"relaxation_and_ground_state": ["The learned potential PET-MAD, first guess at the structure, which DFT may not use (12 atoms): 12 s on 4 vCPUs (Intel Xeon).", "r²SCAN single point, 2 runs (12 atoms): 12 s (84 k-points, spin-polarised) and 12 s (288 k-points, light settings) on 4 vCPUs (AMD EPYC).", "r²SCAN single point, 10 runs: from 8 s to 15 s (both of those: 12 atoms, 288 k-points, spin-polarised, light settings) on 16 vCPUs (AMD EPYC), summing to 1.9 min.", "r²SCAN relaxation, 2 runs (12 atoms): 9 s (288 k-points, 5 steps) and 12 s (900 k-points, 4 steps) on 16 vCPUs (AMD EPYC).", "r²SCAN single point with band energies (12 atoms, 448 k-points, bands at 583 k-points): 13 s on 16 vCPUs (AMD EPYC).", "Together these used 41 vCPU-minutes."]}}